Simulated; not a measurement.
{"formula": "Y4CCl6", "space_group": "Pbam", "property": "relaxed structure and formation energy", "method": {"name": "r²SCAN+rVV10", "program": "dft"}, "notes": ["A learned potential took the relaxation's first steps, and DFT finished it. No distortion of lower symmetry was looked for, except any that an order of spins or orbitals brings, so the crystal may be unstable against one.", "The hull is built from a list of measured and predicted phases of these elements, in the same method. Most of those were relaxed by a learned potential and then loosely by DFT, which in a few left the potential's cell as it was.", "In our tests the cohesive energies of 22 transition metals missed by 0.4 eV per atom on average, and a compound carries its elements' errors in proportion.", "The states at the Fermi level are averaged over about 0.1 eV.", "A label such as Y1 counts that element's sites, in the structure's order.", "Our list of phases has no other structure of this formula, so none was compared."], "caution": "Some of these results are doubtful; see the notes after them.", "values": {"formation_energy_eV_per_atom": -2.199, "energy_above_hull_meV_per_atom": 0, "cohesive_energy_eV_per_atom": 5.19, "band_gap_eV": 0.0, "states_at_fermi_level_per_eV_per_atom": 0.31, "unenhanced_sommerfeld_coefficient_mJ_per_K2_per_mol_of_atoms": 0.72, "density_g_per_cm3": 3.28, "volume_Å3_per_atom": 26.72, "magnetic_order": "none", "list_of_orders": [{"order": "parallel spins", "energy_meV_per_magnetic_atom": -4.6}, {"order": "no moments", "energy_meV_per_magnetic_atom": 0}], "dimensions_of_bonding": 3, "is_polar": false, "nearest_neighbours_Å": {"Y–C": 2.44, "Y–Cl": 2.71}, "neighbours": {"Y1": "1 C at 2.44 Å, 5 Cl (4 at 2.71 and 1 at 2.79 Å) and 4 Y at 3.50 Å [YCCl₅ octahedron, angles 84 to 96°]", "Y2": "2 C at 2.51 Å, 4 Cl (2 at 2.73 and 2 at 2.78 Å) and 5 Y (1 at 3.33 and 4 at 3.50 Å) [YC₂Cl₄ octahedron, angles 85 to 97°]", "C": "6 Y (2 at 2.44 and 4 at 2.51 Å)", "Cl1": "3 Y (2 at 2.78 and 1 at 2.79 Å)", "Cl2": "3 Y (2 at 2.71 and 1 at 2.73 Å)", "Cl3": "3 Y (2 at 2.71 and 1 at 2.73 Å)"}, "lowest_mixture_of_other_formulas": [{"formula": "Y7C2Cl10", "space_group": "C2/m", "share_of_atoms": 0.864, "formation_energy_eV_per_atom": -2.16, "structure_is_by_analogy": true}, {"formula": "Y2Cl3", "space_group": "C2/m", "share_of_atoms": 0.076, "formation_energy_eV_per_atom": -2.239, "structure_is_from": "the Materials Project"}, {"formula": "YCl3", "space_group": "Cmcm", "share_of_atoms": 0.061, "formation_energy_eV_per_atom": -2.705, "structure_is_from": "our own calculations"}], "energy_above_that_mixture_meV_per_atom": 0}, "structure": {"cell": {"a": 12.227, "b": 12.825, "c": 3.749}, "sites": [["Y", "4g", 0.1212, 0.1515, 0], ["Y", "4h", 0.1083, 0.9212, 0.5], ["C", "2a", 0, 0, 0], ["Cl", "4g", 0.2432, 0.826, 0], ["Cl", "4h", 0.0087, 0.2604, 0.5], ["Cl", "4h", 0.2389, 0.5769, 0.5]], "relaxed_in": "r²SCAN+rVV10", "before_relaxation": {"source": "a guess, made by putting other elements into another crystal's structure, and relaxing or resizing it with learned potentials", "space_group": "Pbam", "cell": {"a": 12.424, "b": 12.84, "c": 3.775}, "sites": [["Y", "4g", 0.1257, 0.1474, 0], ["Y", "4h", 0.1037, 0.917, 0.5], ["C", "2a", 0, 0, 0], ["Cl", "4g", 0.232, 0.8168, 0], ["Cl", "4h", 0.0204, 0.2608, 0.5], ["Cl", "4h", 0.2396, 0.5688, 0.5]]}}, "notes_on_the_results": {"notes": ["Through its 1 C and 5 Cl, Y1 shares edges with 6 Y, and corners with 3 Y (Y–C/Cl–Y 135 to 180°). Through its 2 C and 4 Cl, Y2 shares edges with 7 Y, and corners with 4 Y (Y–C/Cl–Y 135 to 180°).", "The formation energy is relative to hcp Y (ferromagnetic in r²SCAN+rVV10, unlike the real metal; the moments lower that metal by about 40 meV per Y atom), graphite and Cl₂ molecules.", "The YCl₃ in the mixture lies 29 meV per atom below a measured form, which is in space group C2/m (COD 1528118).", "This is the lowest state found from nine collinear starts. The list's distances and energies, per Y, are from rougher runs with fewer k-points, on the structure relaxed from parallel spins. With the two compared states relaxed and with the full k-points, the lowest of them loses its moments."], "on_the_method": {"known_error": "On compounds with a large volume per atom in our tests, it missed measured formation enthalpies by 0.06 eV per atom and volumes by 1.7% on average. Its competing phases and elements may have used any of our builds. Put on one zero, their energies agreed within 0.13 meV per atom in nine of ten, but about one magnetic run in fifty ended in another state."}}, "run_times": {"relaxation_and_ground_state": ["The learned potential PET-MAD, first guess at the structure, which DFT may not use (22 atoms): 10 s on 4 vCPUs (AMD EPYC).", "r²SCAN+rVV10 single point, 15 runs: from 9 s (22 atoms, 20 k-points, spin-polarised) to 45 s (22 atoms, 162 k-points, spin-polarised) on 16 vCPUs (AMD EPYC), summing to 4.9 min.", "r²SCAN+rVV10 single point (22 atoms, 32 k-points, light settings): 15 s on 4 vCPUs (Intel Xeon).", "r²SCAN+rVV10 relaxation (22 atoms, 90 k-points, 6 steps): 19 s on 16 vCPUs (AMD EPYC).", "r²SCAN+rVV10 single point with band energies (22 atoms, 108 k-points, bands at 87 k-points): 27 s on 16 vCPUs (AMD EPYC).", "Together these used 93 vCPU-minutes."]}}